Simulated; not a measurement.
{"formula": "YFe4Al8", "space_group": "I4/mmm", "property": "magnetic moments under pressure", "method": {"name": "r²SCAN, from cells of slightly less and more volume with the shape and atoms relaxed, at 0 K", "program": "dft", "known_error": "In our tests of r²SCAN on three strongly magnetic metals, the net moment's fall with pressure was within 12% of the measured one in two of them, but three times too small in YFe₂, and in 29 crystals whose d ln m/d ln V was 1 or more, another meta-GGA found no magnetic order in half, and typically differed by a factor of two in the rest."}, "notes": ["The remaining notes are on the crystal's structure and ground state.", "r²SCAN can give a metal moments that are too large, or that the real one lacks, and can choose the wrong order."], "structure": {"cell": {"a": 8.719, "c": 4.997}, "sites": [["Y", "2a", 0, 0, 0], ["Fe", "8f", 0.25, 0.25, 0.25], ["Al", "8i", 0.3416, 0, 0], ["Al", "8j", 0.2775, 0.5, 0]], "relaxed_in": "r²SCAN", "starting_structure": "a calculated one from the Materials Project"}, "values": {"log_moment_slope_with_log_volume": 1.56, "hydrostatic_bulk_modulus_GPa": 117}, "ground_state": {"method": "r²SCAN", "program": "dft", "energy_above_hull_meV_per_atom": 0, "magnetic_order": "ferromagnetic"}, "notes_on_the_results": {"notes": ["With 2% less and more volume (steps of 0.02 in ln V), and the shape and atoms relaxed, in the same magnetic order, the pressure changes by +2.47 and −2.23 GPa, which is a bulk modulus of 117 GPa. Each 1% of volume changes a by 0.33% and c by 0.34%.", "The integral of the spin density's size, which is 0.74 μB per atom, changes by −2.96% when squeezed and by +3.28% when stretched, so d ln m/d ln V is 1.56. The net moment changes by −0.203 and +0.216 μB per formula unit."]}, "run_times": {"this_property": ["r²SCAN relaxation in a fixed cell, 5 runs (13 atoms, 500 k-points, spin-polarised): from 18 s (1 step) to 93 s (3 steps) on 16 vCPUs, summing to 3.5 min."]}}